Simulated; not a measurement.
{"formula": "Ba2Au3Bi5", "space_group": "Ibam", "property": "plasma frequency and Fermi velocity", "method": {"name": "r²SCAN+rVV10", "program": "The DFT code and BoltzTraP2 26.3.1", "known_error": "In our tests on 28 metals, its plasma frequencies missed the measured ones by 13% in the median and were mostly too high, most of all in the magnets Fe and FeSn, at 1.7 and 2.6 times the measured."}, "notes": ["BoltzTraP2 interpolated the bands from 2902 irreducible k-points. The sums over the Fermi surface are at 300 K, without spin–orbit coupling. The plasma frequency is Drude's, unscreened. All electrons are taken to have one mean free path λ, which isn't calculated. Correlations that make electrons heavier are left out."], "structure": {"cell": {"a": 10.676, "b": 15.816, "c": 7.288}, "sites": [["Ba", "8j", 0.2376, 0.1172, 0], ["Au", "4a", 0, 0, 0.25], ["Au", "8j", 0.1231, 0.3858, 0], ["Bi", "4b", 0.5, 0, 0.25], ["Bi", "8g", 0, 0.2695, 0.25], ["Bi", "8j", 0.1162, 0.8848, 0]], "relaxed_in": "r²SCAN+rVV10", "starting_structure": "a calculated one from the Alexandria database"}, "values": {"plasma_frequency_eV": 3.53, "rms_fermi_velocity_1e5_m_per_s": 5.54, "resistivity_times_mean_free_path_1e-16_ohm_m2": 24.3, "lowest_plasma_frequency_eV": 1.98, "highest_plasma_frequency_eV": 4.42, "resistivity_times_mean_free_path_along_best_axis_1e-16_ohm_m2": 17.0, "resistivity_times_mean_free_path_along_worst_axis_1e-16_ohm_m2": 53.5}, "ground_state": {"method": "r²SCAN+rVV10", "program": "dft", "energy_above_hull_meV_per_atom": 74, "magnetic_order": "none"}, "notes_on_the_results": {"notes": ["The plasma frequency is 4.42 eV along c, 3.72 along b and 1.98 along a, with a root mean square of 3.53. On their own k-mesh, these sums have 0.48 states per eV and atom at the Fermi level.", "The resistivity times λ is 17.0 × 10⁻¹⁶ Ω m² along c, 21.7 along b and 53.5 along a, with a harmonic mean of 24.3."]}, "run_times": {"this_property": ["r²SCAN+rVV10 single point with band energies, 13 runs (20 atoms, 72 k-points): from 26 s (bands at 71 k-points) to 5.2 min (bands at 967 k-points) on 16 vCPUs, summing to 31 min.", "BoltzTraP2, band interpolation and Boltzmann transport, 6 runs (20 atoms, 8 bands): from 2 s (30 irreducible k-points) to 44 s (2,902 irreducible k-points) on 4 vCPUs (AMD EPYC), summing to 59 s.", "Together these used 8.4 vCPU-hours."]}}